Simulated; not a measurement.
{"formula": "GaV2Te4", "space_group": "C2/m", "property": "electric field gradients and quadrupole couplings", "method": {"name": "r²SCAN+rVV10", "program": "dft", "known_error": "In our tests on 74 crystals, none a known magnet or with a U, 83 quadrupole couplings lay typically 10% from the measured ones, but small ones can be far off, and in four salts with nearly degenerate d orbitals Fe's Mössbauer splittings were mostly 1.6 to 3 times too large."}, "notes": ["The gradients are for atoms at rest. Vzz is the tensor's principal value of largest size. A coupling is the size of eQVzz/h, for the isotope's tabulated quadrupole moment Q (Stone, IAEA, INDC(NDS)-0833, 2021). A site's number counts its element's sites in the structure's order.", "Spin–orbit coupling is left out, which can move the gradients at and beside Te. In our tests it moved some heavy elements' by next to nothing, and Bi's in Bi₂Se₃ by over half.", "The gradients are those of the magnetic state, whose order, uneven filling of the orbitals or slight distortion can give a site a gradient or an asymmetry that the structure's symmetry forbids. Where it makes a site's atoms differ, the largest is given. An NQR line leaves out the hyperfine field of that order, which would split it.", "The remaining notes are on the crystal's structure and ground state.", "r²SCAN+rVV10 can give a metal moments that are too large, or that the real one lacks, and can choose the wrong order."], "caution": "Some of these results are doubtful; see the notes after them.", "values": {"sites": {"Ga": {"Vzz_1e21_V_per_m2": 1.23, "asymmetry": 0.2, "Vzz_axis": "towards a neighbouring Te", "isotope": "69Ga", "quadrupole_coupling_size_MHz": 5.11, "highest_NQR_line_MHz": 2.57}, "V": {"Vzz_1e21_V_per_m2": -1.93, "asymmetry": 0.99, "isotope": "51V", "quadrupole_coupling_size_MHz": 2.43, "highest_NQR_line_MHz": 0.466}, "Te1": {"Vzz_1e21_V_per_m2": 10.7, "asymmetry": 0.0}, "Te2": {"Vzz_1e21_V_per_m2": 12.8, "asymmetry": 0.93}}}, "structure": {"cell": {"a": 14.841, "b": 3.9, "c": 6.665, "beta": 111.38}, "sites": [["Ga", "2a", 0, 0, 0], ["V", "4i", 0.2604, 0, 0.3052], ["Te", "4i", 0.1192, 0, 0.4679], ["Te", "4i", 0.3499, 0, 0.9981]], "relaxed_in": "r²SCAN+rVV10", "starting_structure": "a calculated one from the Alexandria database"}, "ground_state": {"method": "r²SCAN+rVV10", "program": "dft", "energy_above_hull_meV_per_atom": 105, "magnetic_order": "antiferromagnetic"}, "notes_on_the_results": {"notes": ["By Löwdin's projections, Ga's p orbital along the axis of Vzz holds 0.54 electrons, and the two across it 0.55 each on average. These counts move charge from anions to cations, so they compare only between sites with like neighbours, and to about 0.03 electron. In our tests an imbalance of under 0.2 electron followed the gradient poorly.", "At V, Te1 and Te2, a coarser mesh of k-points may change the gradient by up to a quarter, or by 0.04 × 10²¹ V/m² where it is small.", "Where the asymmetry is near 1, Vzz's sign and axis say little."]}, "run_times": {"this_property": ["r²SCAN+rVV10 single point with electric field gradients, 2 runs (14 atoms, spin-polarised): 48 s (252 k-points) and 82 s (560 k-points) on 16 vCPUs (AMD EPYC).", "r²SCAN+rVV10 single point (14 atoms, 256 k-points, spin-polarised): 57 s on 16 vCPUs (AMD EPYC).", "Together these used 50 vCPU-minutes."]}}